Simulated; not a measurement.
{"formula": "Hf6Fe5Ir", "space_group": "Cmmm", "property": "electric field gradients and quadrupole couplings", "method": {"name": "r²SCAN", "program": "dft", "known_error": "These runs use the DFT code's usual PAW data, as the ground state did."}, "notes": ["The gradients are for atoms at rest. Vzz is the tensor's principal value of largest size. A coupling is the size of eQVzz/h, for the isotope's tabulated quadrupole moment Q (Stone, IAEA, INDC(NDS)-0833, 2021). A site's number counts its element's sites in the structure's order.", "Spin–orbit coupling is left out, which can move the gradients at and beside Hf and Ir. In our tests it moved some heavy elements' by next to nothing, and Bi's in Bi₂Se₃ by over half.", "The gradients are those of the magnetic state, whose order, uneven filling of the orbitals or slight distortion can give a site a gradient or an asymmetry that the structure's symmetry forbids. Where it makes a site's atoms differ, the largest is given. An NQR line leaves out the hyperfine field of that order, which would split it.", "The remaining notes are on the crystal's structure and ground state.", "r²SCAN puts the magnetic metals Cr, Fe and Co too low in energy beside many of their compounds, so one that has been made can seem unstable, most of all where that element is among its competing phases.", "r²SCAN can give a metal moments that are too large, or that the real one lacks, and can choose the wrong order."], "caution": "Some of these results are doubtful; see the notes after them.", "structure": {"cell": {"a": 4.465, "b": 13.388, "c": 6.37}, "sites": [["Hf", "4k", 0, 0, 0.2439], ["Hf", "8n", 0, 0.3308, 0.2472], ["Fe", "2b", 0.5, 0, 0], ["Fe", "4i", 0, 0.166, 0], ["Fe", "4j", 0, 0.1664, 0.5], ["Ir", "2c", 0.5, 0, 0.5]], "relaxed_in": "r²SCAN", "starting_structure": "a calculated one from the Alexandria database"}, "values": {"sites": {"Hf1": {"Vzz_1e21_V_per_m2": 4.89, "asymmetry": 0.43, "isotope": "177Hf", "quadrupole_coupling_size_MHz": 398, "highest_NQR_line_MHz": 83.7}, "Hf2": {"Vzz_1e21_V_per_m2": 3.93, "asymmetry": 0.82, "isotope": "177Hf", "quadrupole_coupling_size_MHz": 320, "highest_NQR_line_MHz": 63.7}, "Fe1": {"Vzz_1e21_V_per_m2": 1.63, "asymmetry": 0.35}, "Fe2": {"Vzz_1e21_V_per_m2": -0.36, "asymmetry": 0.11}, "Fe3": {"Vzz_1e21_V_per_m2": -0.61, "asymmetry": 0.02}, "Ir": {"Vzz_1e21_V_per_m2": -7.24, "asymmetry": 0.25, "Vzz_axis": "at 59° to its shortest bond (to Hf)", "isotope": "191Ir", "quadrupole_coupling_size_MHz": 143, "highest_NQR_line_MHz": 72.2}}}, "ground_state": {"method": "r²SCAN", "program": "dft", "energy_above_hull_meV_per_atom": 54, "magnetic_order": "antiferromagnetic", "kind_of_order_is_decided_in_this_method": false}, "notes_on_the_results": {"notes": ["By Löwdin's projections in the DFT code, Ir's d orbitals hold 7.95 electrons, and dxy + dx²−y² − (dxz + dyz)/2 − dz² is 0.00, with z along the axis of Vzz. These counts move charge from anions to cations, so they compare only between sites with like neighbours, and to about 0.03 electron. A positive imbalance makes Vzz more positive, but uneven p orbitals, which aren't counted, often outweigh it.", "The gradient at Ir is less sure than the known error says.", "At Hf1, Hf2, Fe1, Fe2 and Fe3, a coarser mesh of k-points may change the gradient by up to a quarter, or by 0.04 × 10²¹ V/m² where it is small.", "Where the asymmetry is near 1, Vzz's sign and axis say little.", "The remaining notes are on the crystal's structure and ground state.", "In its magnetic order, a distortion strains the crystal by up to 0.8%, which is averaged out in the structure that is given."]}, "run_times": {"this_property": ["r²SCAN single point with electric field gradients (24 atoms, 490 k-points, spin-polarised): 9.1 min on 16 vCPUs (Intel Xeon).", "r²SCAN single point with electric field gradients on a coarser k-mesh as a check (24 atoms, 252 k-points, spin-polarised): 8.7 min on 16 vCPUs (Intel Xeon).", "r²SCAN single point (24 atoms, 240 k-points, spin-polarised): 6.4 min on 16 vCPUs (Intel Xeon).", "Together these used 6.5 vCPU-hours."]}}